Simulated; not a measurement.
{"formula": "La2Ir4SbAs3", "space_group": "P-4m2", "property": "Mössbauer parameters", "of": {"nucleus": "121Sb"}, "method": {"name": "r²SCAN", "program": "dft", "known_error": "In our tests its isomer shifts missed 16 measured ones by 0.5 mm/s on average, and its quadrupole couplings missed 83 measured ones of various elements, three of them Sb's, by 10% in the median."}, "notes": ["The parameters are for atoms at rest. Velocities are for the γ ray of 37.13 keV. The coupling is eQVzz, for the ground level's tabulated quadrupole moment Q of −543 mb (Stone, IAEA, INDC(NDS)-0833, 2021).", "The isomer shift is against InSb, from the density at the nucleus by a straight line that is fitted to the measured shifts of 16 sites. In our tests that line put InSb itself at +0.47 mm/s, and not at zero. How well it ranks similar crystals hasn't been tested.", "Spin–orbit coupling is left out, which can move the gradients at and beside Ir and Sb. In our tests it moved some heavy elements' by next to nothing, and Bi's in Bi₂Se₃ by over half."], "values": {"sites": {"Sb": {"isomer_shift_mm_per_s": 1.56, "quadrupole_coupling_mm_per_s": 5.62, "Vzz_1e21_V_per_m2": -12.8, "asymmetry": 0, "Vzz_axis": "along c"}}}, "structure": {"cell": {"a": 4.315, "c": 10.445}, "sites": [["La", "2g", 0, 0.5, 0.2418], ["Ir", "1a", 0, 0, 0], ["Ir", "1b", 0.5, 0.5, 0], ["Ir", "2g", 0, 0.5, 0.6329], ["Sb", "1c", 0.5, 0.5, 0.5], ["As", "1d", 0, 0, 0.5], ["As", "2g", 0, 0.5, 0.8659]], "relaxed_in": "r²SCAN", "starting_structure": "a calculated one from the Alexandria database"}, "ground_state": {"method": "r²SCAN", "program": "dft", "energy_above_hull_meV_per_atom": 91, "magnetic_order": "none"}, "notes_on_the_results": {"notes": ["By Löwdin's projections, Sb's valence shell holds 1.52 s and 3.26 p electrons, of which the p orbital along the axis of Vzz holds 1.20 electrons, and the two across it 1.03 each on average. These counts move charge from anions to cations, so they compare only between sites with like neighbours, and to about 0.03 electron. In our tests an imbalance of under 0.2 electron followed the gradient poorly. In a few test crystals an s electron was worth about −19 mm/s of shift, and a p electron +1."]}, "run_times": {"this_property": ["r²SCAN single point with electric field gradients (10 atoms, 2,000 k-points): 26 s on 16 vCPUs (AMD EPYC).", "r²SCAN single point with electric field gradients (10 atoms, 968 k-points): 51 s on 4 vCPUs (AMD EPYC).", "r²SCAN single point (10 atoms, 432 k-points): 44 s on 4 vCPUs (AMD EPYC).", "Together these used 13 vCPU-minutes."]}}